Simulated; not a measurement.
{"reaction": "BiH2(OEt) → BiH + EtOH", "what": "Reductive elimination of H–OEt from ethoxodihydridobismuth, in the gas", "ligands": {"OEt": "ethoxo"}, "about": "Each species is calculated as one uncharged molecule in vacuum, in its lowest form found, whatever its form in a real solid, liquid or vapour. Molecules are chosen to fill series, and some have never been made.", "series": ["Reductive elimination of H–OEt from MH2(OEt), in the gas", "Reductive elimination of H–X from BiH2X, in the gas"], "method": {"program": "The DFT code, in Gaussian basis sets, with all electrons and scalar relativity (X2C).", "structures": "Shapes, conformers and spins were searched with the learned potential OrbMol-v2. The lowest few of each spin were then relaxed in PBE0-D3(BJ), which also gave the harmonic vibrations. That used x2c-TZVPPall on C and H, and the energies' basis on other atoms.", "energies": "Single points on those structures, each with a search for lower electronic states, in x2c-TZVPPall (quadruple zeta from K on) with added diffuse functions, and with no counterpoise correction. Open shells are unrestricted, and so is a singlet where that lowers it. Each species has the spin that is lowest in ωB97M-V, which is the main method. ωB97M(2) is a double hybrid.", "CCSD(T)": "On restricted Hartree–Fock orbitals, in x2c-TZVPPall, plus MP2's change on going to x2c-QZVPPall with added diffuse functions. Hf to Hg instead have cc-pwCVTZ-PP and cc-pwCVQZ-PP, with core potentials. The valence is correlated, with any shells just under it, and the rest is frozen. It isn't extrapolated to a complete basis.", "thermal_terms": "An ideal gas at 1 bar, of rigid rotors with PBE0-D3(BJ)'s unscaled harmonic vibrations. The entropy of modes under about 100 cm⁻¹ is damped by Grimme's formula. Only one conformer counts, so entropies and free energies of floppy molecules are rough. All the methods share these terms, and the spin–orbit shift.", "charges_and_bond_orders": "Intrinsic charges and spin populations come from the DFT code's own form of intrinsic atomic orbitals, and bond orders are Wiberg–Mayer indices in similar orbitals.", "spin_orbit_coupling": "Its shift is that of self-consistent two-component PBE0, in a triple-zeta basis with spin–orbit core potentials on heavy atoms. A light degenerate radical has its first-order lowering instead, and a free F, Cl or Br atom has its hydride's shift plus that lowering (an atom's from the DFT code's built-in PBE atom)."}, "check_against_measurements": "This reaction counts as unchecked, as the check had too few cases like it. On 16 measured enthalpies of reductive elimination (of H2, CH4, SiH4 or a halogen, mostly from groups 13 and 14), ωB97M-V is off by a mean of 11 kJ/mol (3.7%), and passes the marks that were set beforehand.", "check_of_the_search": "Of 139 random reactions that were searched again, with 2.5 times the effort and other random starts, 0 of 263 species and 2 of 32 saddles came out over 4 kJ/mol lower. The largest fall in a barrier was 41 kJ/mol (13%). The reaction enthalpies moved by a mean of 0.1 kJ/mol (0.04%). That leaves out 1 whose repeat hadn't ended.", "doubts": ["BiH has a degenerate ground state, whose spin–orbit lowering (about 30 kJ/mol to first order) is treated only roughly, and may be missed in part or wholly. Every method shares that error."], "products_less_reactants": {"enthalpy_at_298_K_kJ_per_mol": {"ωB97M-V": 0.9, "PBE0-D3(BJ)": 3.4, "r²SCAN-D4": 7.0, "ωB97M(2)": 6.8, "CCSD(T)": 1.9}, "agreement": "The 5 values leave its sign open, as at least one is within 4 kJ/mol of zero. They span 6 kJ/mol.", "its_parts_kJ_per_mol": {"ωB97M-V electronic energy": 38.4, "spin–orbit shift": -45.7, "PBE0-D3(BJ) zero-point energy": 5.5, "heating to 298 K": 2.8}, "PBE0-D3(BJ)_entropy_at_298_K_J_per_mol_K": 138, "ωB97M-V_Gibbs_energy_at_1_bar_kJ_per_mol": {"298 K": -40, "500 K": -69, "700 K": -97}, "D3(BJ)_dispersion's_part_of_PBE0's_value_kJ_per_mol": 8.1}, "barrier": {"path": "One step, in the reactant's spin, in which a hydrogen moves from the centre to the ligand, which leaves. No other mechanism was searched, and one may be faster. No saddle in the product's spin was searched, nor the crossing to it, so the real rate may be higher or lower by powers of ten.", "search": "It's the lowest found in 24 tries with the learned potential OrbMol-v2, refined in PBE0-D3(BJ). It was followed downhill to both sides in PBE0-D3(BJ) too.", "check_against_measurements": "This reaction counts as unchecked, as the check had too few cases like it. A check on 9 measured activation energies (of β-hydride elimination from alkyls of B, Al and Ga, and of the decay of SiH4, Si2H6 and GeH4) missed its marks, as only 5 gave a saddle in PBE0. With ωB97M-V added for such saddles, 9 of the same cases give one, and ωB97M-V is off by a mean of 10 kJ/mol (6.3%), and most on Si2H6, whose saddle lies under its products. Its changes between like molecules are 83% off, and too few are clear for a verdict.", "notes": ["The saddle is a singlet, and leads to products of that spin or to their complex. Reaching the triplet product needs a change of spin, and a saddle in that spin may lie lower."], "from_the_separate_reactants_to_the_saddle_without_tunnelling": {"enthalpy_at_298_K_kJ_per_mol": {"ωB97M-V": 152.1, "PBE0-D3(BJ)": 142.7, "r²SCAN-D4": 138.5, "ωB97M(2)": 149.0, "CCSD(T)": 144.9}, "agreement": "The 5 values agree on its sign. They span 14 kJ/mol, or 9% of ωB97M-V's.", "its_parts_kJ_per_mol": {"ωB97M-V electronic energy": 175.4, "spin–orbit shift": -18.6, "PBE0-D3(BJ) zero-point energy": -4.0, "heating to 298 K": -0.8}, "PBE0-D3(BJ)_entropy_at_298_K_J_per_mol_K": 2, "ωB97M-V_Gibbs_energy_at_1_bar_kJ_per_mol": {"298 K": 151, "500 K": 151, "700 K": 150}, "D3(BJ)_dispersion's_part_of_PBE0's_value_kJ_per_mol": -1.7}, "saddle_in_PBE0-D3(BJ)": {"imaginary_wavenumber_cm⁻¹": 1448, "breaking": [{"bond": "Bi–H", "length_Å": 1.864, "order": 0.7}, {"bond": "Bi–O", "length_Å": 2.267, "order": 0.71}], "forming": [{"bond": "O–H", "length_Å": 1.419, "order": 0.26}], "moving_hydrogen's_intrinsic_charge_e": 0.16, "centre's_intrinsic_charge_e": 0.33, "atoms_Å": "Bi 0.000 0.000 0.000; H -1.581 0.322 0.787; H 0.783 1.198 1.193; C -0.262 -1.538 3.239; C 0.263 -0.126 3.150; O 1.062 0.066 2.002; H -0.880 -1.665 4.130; H 0.559 -2.255 3.279; H -0.885 -1.775 2.370; H 0.898 0.101 4.013; H -0.570 0.590 3.158"}}, "rates": {"method": "Transition-state theory for this one path, with no tunnelling or recrossing. It's capped where the step or its reverse would outrun the collisions of hard spheres 5 Å across. No saddle in the product's spin was searched, nor the crossing to it, so the real rate may be higher or lower by powers of ten. It's the forward rate alone, in the high-pressure limit, so a small molecule at a reactor's pressure can be far slower, and a surface far faster. The rates aren't checked against measurements, and an error of 10 kJ/mol changes one 8-fold at 300 °C. The methods share their entropies, whose error can be tenfold too, and isn't in the spread.", "200 °C": {"log10_of_the_rate_per_s": {"ωB97M-V": -3.7, "PBE0-D3(BJ)": -2.6, "r²SCAN-D4": -2.2, "ωB97M(2)": -3.3, "CCSD(T)": -2.9}, "spread_across_methods_in_powers_of_ten": 1.5, "in_ωB97M-V": {"set_by": "the saddle", "ΔH_kJ_per_mol": 151, "log10_of_the_prefactor_of_exp(−ΔH/RT)_per_s": 13.0}}, "300 °C": {"log10_of_the_rate_per_s": {"ωB97M-V": -0.6, "PBE0-D3(BJ)": 0.2, "r²SCAN-D4": 0.6, "ωB97M(2)": -0.4, "CCSD(T)": 0.0}, "spread_across_methods_in_powers_of_ten": 1.2, "in_ωB97M-V": {"set_by": "the saddle", "ΔH_kJ_per_mol": 151, "log10_of_the_prefactor_of_exp(−ΔH/RT)_per_s": 13.1}}, "400 °C": {"log10_of_the_rate_per_s": {"ωB97M-V": 1.5, "PBE0-D3(BJ)": 2.2, "r²SCAN-D4": 2.5, "ωB97M(2)": 1.7, "CCSD(T)": 2.0}, "spread_across_methods_in_powers_of_ten": 1.1, "in_ωB97M-V": {"set_by": "the saddle", "ΔH_kJ_per_mol": 150, "log10_of_the_prefactor_of_exp(−ΔH/RT)_per_s": 13.1}}}, "species": [{"species": "BiH2(OEt)", "name": "ethoxodihydridobismuth", "formula": "C2H7BiO", "spin": "singlet", "starts_relaxed": {"by the learned potential": 32, "by DFT, until clearly higher": 3}, "in_PBE0-D3(BJ)": {"bonds_to_the_centre": [{"ligand": "H", "count": 2, "distances_Å": {"Bi–H": 1.802}, "bond_order": 0.95, "relaxed_force_constant_N_per_m": 187, "ligand's_intrinsic_charge_e": -0.13}, {"ligand": "OEt", "count": 1, "distances_Å": {"Bi–O": 2.063}, "bond_order": 0.77, "relaxed_force_constant_N_per_m": 272, "ligand's_intrinsic_charge_e": -0.47}], "angles_degrees": {"H–Bi–H": [89], "H–Bi–O": [94]}, "centre's_charge_e": {"intrinsic": 0.73, "Bader": 1.2}, "dipole_moment_D": 1.47, "highest_filled_level_eV": -7.41, "orbital_gap_eV": 6.22, "zero_point_energy_kJ_per_mol": 215.7, "entropy_at_298_K_J_per_mol_K": 347, "strongest_harmonic_infrared_bands_[cm⁻¹,km/mol]": [[575, 90], [1095, 65], [1138, 121], [1782, 500], [2970, 42]], "atoms_Å": "Bi 0.000 0.000 0.000; H -1.561 0.733 0.521; H 0.857 1.131 1.111; C -0.451 -2.494 3.519; C -0.459 -1.226 2.698; O -0.083 -1.535 1.376; H -0.740 -2.282 4.551; H 0.544 -2.941 3.523; H -1.152 -3.221 3.106; H 0.233 -0.491 3.135; H -1.460 -0.770 2.719"}}, {"species": "BiH", "name": "bismuth monohydride", "formula": "HBi", "spin": "triplet", "⟨S²⟩_in_ωB97M-V": 2.005, "spins_tried": ["singlet", "triplet"], "starts_relaxed": {"by the learned potential": 18, "by DFT, until clearly higher": 2}, "in_PBE0-D3(BJ)": {"bonds_to_the_centre": [{"ligand": "H", "count": 1, "distances_Å": {"Bi–H": 1.792}, "bond_order": 0.99, "relaxed_force_constant_N_per_m": 194, "ligand's_intrinsic_charge_e": -0.09}], "centre's_charge_e": {"intrinsic": 0.09, "Bader": 0.29}, "centre's_intrinsic_spin_population": 2.06, "dipole_moment_D": 0.66, "highest_filled_level_eV": -6.15, "orbital_gap_eV": 3.42, "zero_point_energy_kJ_per_mol": 10.8, "entropy_at_298_K_J_per_mol_K": 214, "strongest_harmonic_infrared_bands_[cm⁻¹,km/mol]": [[1811, 232]], "atoms_Å": "Bi 0.000 0.000 0.000; H -0.210 0.771 1.604"}}, {"species": "EtOH", "name": "ethanol", "formula": "C2H6O", "smiles": "CCO", "spin": "singlet"}], "run_times": ["search over shapes, conformers and spins, with the learned potential OrbMol-v2, 3 runs (2 to 11 atoms): 14 to 56 s each on 4 vCPUs (AMD EPYC).", "PBE0-D3(BJ) relaxations and vibrations, in the DFT code, 3 runs (2 to 11 atoms): 13 to 239 s each on 4 vCPUs (AMD EPYC).", "single points in four functionals, with PBE0's charges and bond orders, in the DFT code, 4 runs (2 to 11 atoms): 19 to 207 s each on 4 vCPUs (AMD EPYC).", "PBE0 single points without and with spin–orbit coupling, in the DFT code, 4 runs (2 to 11 atoms): 4 to 13 s each on 4 vCPUs (AMD EPYC).", "CCSD(T) in a triple-zeta basis, and MP2 in a quadruple-zeta one, in the DFT code, 2 runs (11 atoms): 33 to 43 s each on 16 vCPUs (AMD EPYC).", "CCSD(T) in a triple-zeta basis, and MP2 in a quadruple-zeta one, in the DFT code (2 atoms): 8 s on 4 vCPUs (AMD EPYC).", "CCSD(T) in a triple-zeta basis, and MP2 in a quadruple-zeta one, in the DFT code (9 atoms): 7 s on 8 vCPUs (AMD EPYC).", "search for the saddle point, with the learned potential OrbMol-v2 (11 atoms): 122 s on 4 vCPUs (AMD EPYC).", "PBE0-D3(BJ) saddle search and vibrations, in the DFT code (11 atoms): 456 s on 4 vCPUs (AMD EPYC)."]}